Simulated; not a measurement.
{"material": "amorphous B₃₀Si₂₆Mg₂₄P₂₀ oxide", "family": "silicate glasses and oxynitrides", "design": {"base": "Si", "second": "B", "second_percent": 30, "third": "P", "third_percent": 20, "fourth": "Mg", "fourth_percent": 24, "nitrogen": 0}, "nominal_atomic_percent": {"B": 11.07, "Mg": 8.86, "O": 63.1, "P": 7.38, "Si": 9.59}, "method": "One cell of this glass, which learned potentials quenched from the melt and DFT then relaxed. One cell's values scatter about the glass's. Springs kept the hot anions from pairing. So fast a quench leaves more disorder than a real glass has, and the composition may really crystallise or unmix. VASP then calculated the cells in r²SCAN+rVV10 at one k-point, without spin. A cell counts as relaxed if no force is over 0.15 eV/Å. A learned potential proposes how the ions follow a strain or a field, and directions in which it slides are pinned. That can leave one cell's modulus a fifth too high. The moduli are Voigt's averages, an upper bound. Neighbours are counted within 1.32 times the cation's usual distance to its three nearest anions, and their means are over the cations. The mean bond length averages each kind of bond's median. The formation energy is from the elements' crystals and molecules, whose runs had their own cutoff and k-meshes, with no correction. The electrons' responses are plain r²SCAN's. The spectrum is of independent electrons on a finer mesh, with the empty bands raised by HSE06's shift. Tauc's line is fitted where α is 30,000 to 200,000 per cm, and no gap is given where it ends well below the cells' lowest transitions. The index is at 633 nm, from ε∞ in a finite field, with that spectrum's dispersion.", "check_against_measurements": {"summary": "Against measurements on dense films and bulk glasses of oxides and oxynitrides, this method's mean error, and its root-mean-square error in a change, were: density 1% low and 5% (45 cases); Young's modulus 18% low and 21% (29 cases); index 1% high and 3% (34 cases); dielectric constant κ 3% low and 37% (76 cases); Tauc gap 13% low and 23% (31 cases, and 1 with no value). Over amorphous materials of all sorts, they were 1% high and 2% for 50 bond lengths, and 1% high and 13% for 53 coordination numbers. No formation energy or thermal conductivity was compared.", "properties": {"density": {"bar": "met", "least_change_taken_as_resolved": "12%"}, "Young's modulus": {"bar": "missed, with an error in a change of 21% (23% among films), against a bar of 11% and 64% for predicting no change", "least_change_taken_as_resolved": "26%"}, "refractive index": {"bar": "missed, with an error in a change of 4.1% among films, against a bar of 3.5% and 19% for predicting no change", "least_change_taken_as_resolved": "7%"}, "dielectric constant κ": {"bar": "missed, with an error in a change of 37% (45% among films), against a bar of 15% and 90% for predicting no change", "least_change_taken_as_resolved": "57%"}, "Tauc gap": {"bar": "missed, with an error in a change of 23%, against a bar of 9% and 39% for predicting no change", "least_change_taken_as_resolved": "26%"}, "mean bond length": {"bar": "missed, with an error in a change of 2.7% among films, against a bar of 2% and 22% for predicting no change", "least_change_taken_as_resolved": "4%"}, "mean coordination number": {"bar": "missed, with an error in a change of 13% (15% among films), against a bar of 10% and 69% for predicting no change", "least_change_taken_as_resolved": "17%"}}}, "atoms_in_the_cell": {"B": 10, "Mg": 8, "O": 61, "P": 8, "Si": 9}, "density_g_per_cm3": 2.328, "youngs_modulus_gpa": 50.337, "mean_coordination": 3.886, "mean_bond_length_angstrom": 1.654, "formation_energy_ev_per_atom": -2.718, "static_dielectric_constant": 4.527, "refractive_index": 1.5, "tauc_gap_ev": 7.488, "bulk_modulus_gpa": 42.411, "shear_modulus_gpa": 19.328, "electronic_dielectric_constant": 2.226, "hse06_gap_between_levels_at_gamma_ev": 6.308, "failures": [], "structure_from_the_learned_potential": {"cubic_cell_side_angstrom": 10.81, "positions_angstrom": {"B": [[1.305, 6.239, 4.819], [0.935, 7.132, 0.452], [9.553, 2.796, 3.412], [8.409, 8.299, 10.617], [10.467, 7.479, 9.2], [9.927, 4.358, 1.787], [4.001, 2.85, 7.433], [2.346, 7.505, 6.608], [8.091, 4.207, 6.753], [8.628, 6.745, 4.474]], "Mg": [[6.194, 5.054, 4.742], [3.996, 3.52, 10.035], [6.828, 9.327, 1.453], [5.235, 1.561, 2.392], [5.103, 6.719, 10.739], [7.589, 10.513, 8.818], [1.702, 10.746, 1.011], [6.235, 2.012, 5.793]], "O": [[8.801, 7.082, 5.841], [9.173, 1.539, 3.823], [0.156, 1.925, 8.7], [5.925, 3.9, 9.268], [5.347, 5.615, 7.521], [5.388, 10.519, 9.362], [6.63, 6.36, 9.568], [4.987, 8.657, 0.182], [4.058, 8.996, 4.296], [10.573, 7.483, 7.827], [10.393, 9.218, 5.747], [8.016, 10.565, 2.443], [6.508, 0.814, 7.416], [4.714, 3.054, 1.127], [1.414, 1.748, 1.752], [1.399, 6.034, 3.475], [3.982, 0.582, 3.455], [2.071, 3.224, 10.602], [5.013, 6.679, 4.631], [9.912, 0.952, 6.528], [1.84, 7.369, 5.343], [6.658, 1.348, 3.881], [3.298, 4.673, 2.393], [2.249, 9.748, 2.609], [4.149, 10.572, 6.962], [9.434, 7.446, 3.556], [2.827, 6.439, 7.267], [0.781, 7.194, 9.906], [0.067, 7.735, 1.332], [5.518, 0.082, 1.028], [3.825, 5.664, 9.696], [0.464, 4.135, 1.497], [0.281, 0.025, 10.43], [8.642, 9.424, 7.319], [3.262, 10.539, 10.686], [7.818, 5.798, 4.115], [7.625, 9.324, 10.344], [5.451, 3.8, 3.344], [8.297, 7.86, 1.148], [2.022, 6.473, 0.913], [9.443, 4.03, 6.619], [9.14, 3.317, 2.238], [9.422, 5.573, 1.608], [0.918, 2.83, 6.353], [3.691, 7.282, 2.596], [3.308, 3.949, 7.908], [10.403, 3.506, 4.18], [4.485, 2.627, 6.241], [4.178, 1.911, 8.51], [10.44, 2.391, 0.127], [1.617, 0.425, 7.315], [2.402, 8.742, 7.153], [5.447, 5.488, 1.404], [7.171, 3.701, 5.919], [5.982, 8.295, 2.886], [2.29, 10.443, 5.017], [8.128, 10.524, 4.979], [7.77, 4.972, 7.873], [0.668, 5.363, 5.635], [8.862, 0.95, 9.578], [9.257, 7.699, 9.743]], "P": [[6.425, 5.182, 8.654], [1.042, 2.843, 0.794], [4.8, 7.75, 3.608], [10.292, 1.192, 9.913], [4.699, 10.134, 10.771], [7.954, 0.572, 3.672], [3.136, 10.193, 3.728], [4.813, 4.294, 2.05]], "Si": [[5.032, 0.604, 8.015], [9.297, 10.366, 6.094], [2.57, 6.125, 2.379], [3.785, 5.499, 8.115], [10.741, 3.938, 5.695], [9.616, 8.122, 6.716], [2.626, 10.225, 6.599], [9.506, 7.142, 1.978], [0.484, 1.533, 7.183]]}}, "structure_relaxed_by_dft": {"cubic_cell_side_angstrom": 10.827, "positions_angstrom": {"B": [[1.305, 6.244, 4.825], [0.939, 7.148, 0.449], [9.575, 2.794, 3.412], [8.422, 8.314, 10.628], [10.484, 7.488, 9.21], [9.951, 4.367, 1.782], [3.998, 2.851, 7.446], [2.346, 7.517, 6.626], [8.084, 4.21, 6.754], [8.639, 6.756, 4.48]], "Mg": [[6.201, 5.057, 4.722], [4.004, 3.512, 10.052], [6.848, 9.337, 1.457], [5.247, 1.551, 2.39], [5.111, 6.724, 10.771], [7.598, 10.553, 8.844], [1.708, 10.77, 1.017], [6.229, 2.01, 5.789]], "O": [[8.81, 7.11, 5.846], [9.186, 1.531, 3.807], [0.15, 1.928, 8.712], [5.931, 3.897, 9.284], [5.353, 5.624, 7.553], [5.394, 10.546, 9.393], [6.638, 6.348, 9.598], [4.998, 8.666, 0.169], [4.065, 8.997, 4.298], [10.582, 7.499, 7.833], [10.411, 9.242, 5.752], [8.029, 10.563, 2.457], [6.512, 0.822, 7.432], [4.711, 3.049, 1.128], [1.416, 1.758, 1.747], [1.414, 6.036, 3.481], [4.018, 0.568, 3.482], [2.086, 3.231, 10.622], [5.036, 6.691, 4.625], [9.927, 0.963, 6.534], [1.846, 7.372, 5.358], [6.677, 1.35, 3.879], [3.308, 4.68, 2.38], [2.267, 9.782, 2.62], [4.148, 10.585, 6.995], [9.447, 7.457, 3.557], [2.838, 6.454, 7.285], [0.785, 7.205, 9.917], [0.065, 7.75, 1.327], [5.526, 0.066, 1.038], [3.83, 5.669, 9.726], [0.475, 4.143, 1.492], [0.29, 0.05, 10.45], [8.656, 9.454, 7.33], [3.271, 10.545, 10.72], [7.83, 5.802, 4.133], [7.639, 9.346, 10.358], [5.447, 3.802, 3.344], [8.308, 7.869, 1.145], [2.028, 6.497, 0.917], [9.436, 4.035, 6.61], [9.168, 3.325, 2.24], [9.449, 5.587, 1.604], [0.913, 2.848, 6.371], [3.705, 7.286, 2.602], [3.319, 3.958, 7.924], [10.424, 3.493, 4.191], [4.478, 2.614, 6.253], [4.178, 1.914, 8.534], [10.47, 2.416, 0.114], [1.611, 0.431, 7.318], [2.386, 8.758, 7.17], [5.458, 5.477, 1.404], [7.155, 3.708, 5.923], [5.984, 8.308, 2.877], [2.316, 10.455, 5.031], [8.145, 10.553, 4.987], [7.763, 4.966, 7.885], [0.642, 5.38, 5.636], [8.882, 0.963, 9.611], [9.277, 7.719, 9.754]], "P": [[6.431, 5.179, 8.677], [1.051, 2.855, 0.791], [4.812, 7.761, 3.607], [10.311, 1.209, 9.933], [4.707, 10.142, 10.796], [7.97, 0.57, 3.673], [3.157, 10.208, 3.741], [4.816, 4.289, 2.047]], "Si": [[5.035, 0.606, 8.04], [9.313, 10.391, 6.101], [2.577, 6.133, 2.379], [3.785, 5.512, 8.14], [10.748, 3.948, 5.702], [9.626, 8.146, 6.724], [2.625, 10.241, 6.619], [9.522, 7.153, 1.977], [0.481, 1.545, 7.194]]}}, "run_times": ["melt and quench on the learned potential PET-MAD-S 1.6 (with VASP's single points, to correct its pressure), 6 runs (96 to 100 atoms): 7,151 to 9,500 s each on 4 vCPUs (AMD EPYC).", "r²SCAN+rVV10 relaxation in VASP, 6 runs (96 to 100 atoms): 223 to 1,225 s each on 16 vCPUs (AMD EPYC).", "r²SCAN response to a field in VASP, 4 runs (96 to 100 atoms): 1,282 to 2,221 s each on 16 vCPUs (AMD EPYC).", "r²SCAN response to a field in VASP (again, by damped steps, as the Born charges had missed their sum rule), 2 runs (100 atoms): 1,286 to 2,002 s each on 16 vCPUs (AMD EPYC).", "r²SCAN+rVV10 force constants in VASP, 4 runs (96 to 100 atoms): 493 to 678 s each on 16 vCPUs (AMD EPYC).", "r²SCAN+rVV10 elastic constants in VASP, 6 runs (96 to 100 atoms): 718 to 1,944 s each on 16 vCPUs (AMD EPYC).", "HSE06 levels in VASP, 4 runs (96 to 100 atoms): 91 to 187 s each on 16 vCPUs (AMD EPYC, Intel Xeon).", "r²SCAN optical spectrum in VASP, 4 runs (96 to 100 atoms): 372 to 898 s each on 16 vCPUs (AMD EPYC, Intel Xeon)."]}